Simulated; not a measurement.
{"formula": "Ni2HfSnO6", "space_group": "R3", "property": "phonon spectrum", "method": {"name": "harmonic phonons by finite displacements in r²SCAN+U", "program": "The DFT code for the forces and phonopy 4.13 for the interpolation, with our own scripts for the force constants and sums", "known_error": "In our tests of r²SCAN on magnetic insulators, mostly with a U, the highest optical frequency at Γ, without any longitudinal shift, was typically 1% from the measured one and at worst 35% (17 crystals), and the entropy, which lacks the spins' part, up to 22% too low (4)."}, "notes": ["The force constants are from frozen waves at 4 distinct wavevectors, on a superlattice that is at least 10 Å across.", "The LO–TO splitting is from Born charges and ε∞ found by perturbation theory with PBEsol+U, on the crystal as relaxed in PBEsol+U, with a U of 6.2 eV on Ni, so the longitudinal modes and the highest frequency are less sure than the rest.", "The optical frequencies at Γ are without the shift of the longitudinal modes.", "The sums over the modes are given whether or not the crystal survives to each temperature, and leave out anharmonicity, thermal expansion and the spins' part.", "The forces are those of its calculated ferrimagnetic order at 0 K.", "An instability between the calculated wavevectors could be missed, as could a weak one to a uniform strain.", "The Debye temperature is that of a Debye spectrum with the same mean frequency, and can lie far from the usual one, which rests on the sound waves.", "The dispersion's lines are in the reciprocal axes of the conventional cell, and run from Γ up to the wave that doubles the primitive cell. A point with * is interpolated, which is least sure for the lowest branches, and can make a real mode imaginary. At ζ = 0 the longitudinal modes have their shift for that direction.", "Wavevectors q are in the reciprocal axes of the conventional cell.", "The values leave out spin–orbit coupling.", "The remaining notes are on the crystal's structure and ground state.", "In our tests on oxides of divalent Mn or Ni, the gap in r²SCAN with a U was mostly too narrow, by up to 1.8 eV.", "r²SCAN+U can choose the wrong magnetic order, or give one to a crystal that really has none."], "values": {"has_imaginary_modes": false, "highest_frequency_cm-1": 727, "optical_frequencies_at_gamma_cm-1": [154, 171, 171, 196, 214, 214, 261, 261, 278, 290, 290, 307, 322, 322, 397, 397, 398, 445, 449, 449, 531, 553, 553, 565, 613, 613, 725], "highest_longitudinal_frequency_at_gamma_cm-1": 727, "frequencies_at_zone_boundary_cm-1": {"q = (0, 1/2, 1)": [92, 102, 111, 136, 153, 183, 189, 193, 209, 228, 265, 280, 299, 316, 326, 334, 346, 379, 396, 424, 443, 463, 488, 500, 568, 568, 591, 610, 691, 710], "q = (1/2, 0, 1/2)": [107, 112, 121, 127, 145, 162, 212, 225, 230, 236, 240, 262, 289, 294, 318, 326, 376, 381, 396, 406, 448, 456, 474, 495, 538, 583, 600, 628, 688, 723], "q = (0, 0, 3/2)": [110, 110, 126, 126, 137, 164, 214, 219, 226, 226, 253, 253, 310, 310, 326, 326, 365, 394, 411, 411, 427, 427, 510, 524, 546, 546, 618, 618, 693, 724]}, "dispersion_cm-1": {"(ζ, 0, 0)": {"ζ = 0": [0, 0, 0, 154, 171, 179, 196, 214, 215, 261, 261, 278, 290, 294, 307, 322, 336, 397, 398, 432, 445, 449, 509, 531, 553, 565, 585, 613, 688, 725], "ζ = 3/4*": [91, 96, 127, 146, 154, 160, 193, 207, 222, 242, 255, 265, 303, 306, 321, 335, 363, 373, 402, 423, 439, 447, 493, 509, 550, 571, 589, 624, 694, 719], "ζ = 3/2": [92, 102, 111, 136, 153, 183, 189, 193, 209, 228, 265, 280, 299, 316, 326, 334, 346, 379, 396, 424, 443, 463, 488, 500, 568, 568, 591, 610, 691, 710]}, "(ζ, ζ, 0)": {"ζ = 0": [0, 0, 0, 154, 171, 179, 196, 214, 215, 261, 261, 278, 290, 294, 307, 322, 336, 397, 398, 432, 445, 449, 509, 531, 553, 565, 585, 613, 688, 725], "ζ = 1/3*": [101, 110, 118, 132, 147, 159, 189, 204, 236, 244, 254, 264, 293, 304, 320, 338, 365, 379, 400, 409, 447, 460, 469, 492, 553, 577, 603, 615, 693, 716], "ζ = 1/2": [92, 102, 111, 136, 153, 183, 189, 193, 209, 228, 265, 280, 299, 316, 326, 334, 346, 379, 396, 424, 443, 463, 488, 500, 568, 568, 591, 610, 691, 710]}, "(0, 0, ζ)": {"ζ = 0": [0, 0, 0, 155, 171, 171, 202, 214, 214, 261, 261, 282, 290, 290, 322, 322, 389, 397, 397, 401, 449, 449, 474, 531, 553, 553, 613, 613, 683, 727], "ζ = 3/4*": [65, 66, 104, 153, 155, 157, 197, 216, 221, 258, 259, 261, 296, 305, 320, 327, 375, 399, 400, 403, 438, 443, 492, 529, 542, 559, 606, 623, 687, 726], "ζ = 3/2": [110, 110, 126, 126, 137, 164, 214, 219, 226, 226, 253, 253, 310, 310, 326, 326, 365, 394, 411, 411, 427, 427, 510, 524, 546, 546, 618, 618, 693, 724]}}, "density_of_states": {"bin_width_cm-1": 40, "percent_of_modes": [0, 1, 7, 8, 7, 8, 8, 8, 7, 6, 6, 7, 5, 3, 6, 4, 0, 5, 1]}, "mean_frequency_cm-1": 353, "mean_frequency_by_element_cm-1": {"Ni": 222, "Hf": 156, "Sn": 214, "O": 453}, "debye_temperature_of_the_mean_frequency_K": 677, "widest_gap_cm-1": 55, "branch_groups": [{"branches": 12, "range_cm-1": [0, 282], "kinetic_energy_percent": {"Ni": 44, "Hf": 23, "Sn": 21, "O": 12}}, {"branches": 12, "range_cm-1": [289, 531], "kinetic_energy_percent": {"O": 90}}, {"branches": 4, "range_cm-1": [538, 628], "kinetic_energy_percent": {"O": 96}}, {"branches": 1, "range_cm-1": [683, 696], "kinetic_energy_percent": {"O": 96}}, {"branches": 1, "range_cm-1": [710, 727], "kinetic_energy_percent": {"O": 98}}], "zero_point_energy_meV_per_atom": 65.7, "vibrational_free_energy_meV_per_atom": {"50 K": 66, "100 K": 64, "200 K": 56, "298 K": 41, "600 K": -43, "1000 K": -211}, "vibrational_entropy_J_per_K_mol_atoms": {"50 K": 0.9, "100 K": 4.0, "200 K": 11.8, "298 K": 18.7, "600 K": 33.8, "1000 K": 45.9}, "isochoric_heat_capacity_J_per_K_mol_atoms": {"50 K": 2.3, "100 K": 7.3, "200 K": 15.2, "298 K": 19.2, "600 K": 23.2, "1000 K": 24.3}, "isochoric_specific_heat_at_298_K_J_per_g_K": 0.377, "mean_on_site_force_constant_N_per_m": {"Ni": 192, "Hf": 355, "Sn": 415, "O": 213}, "rms_displacement_along_one_axis_at_298_K_Å": {"Ni": 0.065, "Hf": 0.057, "Sn": 0.055, "O": 0.07}, "rms_displacement_along_one_axis_at_0_K_Å": {"Ni": 0.038, "Hf": 0.028, "Sn": 0.029, "O": 0.052}, "rms_displacement_by_axis_at_298_K_Å": {"Ni": {"c": 0.068, "perpendicular to c": 0.064}, "Hf": {"c": 0.057, "perpendicular to c": 0.057}, "Sn": {"c": 0.057, "perpendicular to c": 0.054}, "O": {"c": 0.074, "perpendicular to c": 0.069}}}, "structure": {"cell": {"a": 5.216, "c": 14.177}, "sites": [["Ni", "3a", 0, 0, 0], ["Ni", "3a", 0, 0, 0.4973], ["Hf", "3a", 0, 0, 0.2036], ["Sn", "3a", 0, 0, 0.7012], ["O", "9b", 0.032, 0.6687, 0.2679], ["O", "9b", 0.0318, 0.3608, 0.7666]], "relaxed_in": "r²SCAN+U (U = 2.4 eV on Ni)", "starting_structure": "a calculated one from the Alexandria database"}, "ground_state": {"method": "r²SCAN+U", "program": "dft", "energy_above_hull_meV_per_atom": 44, "magnetic_order": "ferrimagnetic"}, "notes_on_the_results": {"notes": ["The zone's boundary is listed only where a wave doubles the cell. The softest mode there has 58% of its kinetic energy on Hf, 22% on Sn and 11% on Ni. Hf moves furthest.", "The remaining notes are on the crystal's structure and ground state.", "Its opposed Ni moments are equal, as in an antiferromagnet, and it counts as ferrimagnetic only because no symmetry relates their sites."]}, "run_times": {"this_property": ["r²SCAN+U single point, 21 runs (10 atoms, 128 k-points, spin-polarised): 23 to 66 s each on 4 vCPUs, summing to 14 min.", "r²SCAN+U single point, 72 runs (20 atoms, 64 k-points, spin-polarised): 14 to 75 s each on 16 vCPUs, summing to 27 min.", "PBEsol+U single point, 2 runs (10 atoms, spin-polarised): 8 s (98 k-points) and 13 s (7×7×7 k-mesh) on 4 vCPUs (AMD EPYC).", "PBEsol+U relaxation (10 atoms, 98 k-points, spin-polarised, 5 steps): 26 s on 4 vCPUs (Intel Xeon).", "PBEsol+U single point with band energies (10 atoms, 7×7×7 k-mesh, bands at 92 k-points, spin-polarised): 14 s on 16 vCPUs (AMD EPYC).", "PBEsol+U single point with band energies (10 atoms, 7×7×7 k-mesh, bands at 33 k-points, spin-polarised): 35 s on 4 vCPUs (Intel Xeon).", "PBEsol+U DFPT permittivity and Born charges with their ground state (10 atoms, 98 k-points, further k-points of its own for the field's response, spin-polarised): 19 s on 16 vCPUs (AMD EPYC).", "phonopy, phonon spectrum and thermal properties from given force constants (10 atoms): 4 s on 4 vCPUs (AMD EPYC).", "phonopy, phonon density of states from given force constants (10 atoms): 3 s on 4 vCPUs (AMD EPYC).", "phonopy, phonon dispersion from given force constants (10 atoms): 1 s on 4 vCPUs (AMD EPYC).", "Together these used 8.2 vCPU-hours."]}}